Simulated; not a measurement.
{"material": "amorphous Al₀.₅Hf₀.₅O₁.₂₇N₀.₃₂ on Si", "family": "amorphous insulators on silicon, germanium and other cubic channels", "design": {"channel": "Si", "host": "Hf", "guest": "Al", "share": 0.5, "nitrogen": 0.2}, "what": "one periodic stack of amorphous Al₀.₅Hf₀.₅O₁.₂₇N₀.₃₂ and Si(001), with two interfaces", "formula": "Al24Hf24N18O73Si88", "method": "A stack is periodic, with two abrupt interfaces on Si(001), and has no native oxide, interlayer, hydrogen or fixed charge. The insulator has just enough extra anions to take the electrons of the faces' cut bonds. The insulator was melted and quenched between the faces by the learned potential PET-MAD, with every mass set to 25 u, under restraints that keep the channel whole, its back bonds free of anions, the anions apart and the film unpolarised. Then r²SCAN relaxed it for up to about eight steps at one k-point, with the channel's inner planes held, and lined up the two sides by the potentials at their atoms. The insulator's edges are medians over 6 cells of the glass alone, which PET-MAD quenched and r²SCAN relaxed. They are from PBE0 with 1/ε∞ of exact exchange, in one snapshot of PET-MAD's zero-point and 300 K vibrations. The channel's edges are HSE06's at r²SCAN's lattice, with the valence edge raised as spin–orbit coupling raises r²SCAN's. The code is our DFT code, but for the channel's lattice and spin–orbit shift and the glass's ε∞, which are VASP's.", "check_against_measurements": {"summary": "This method failed its check, against internal photoemission from one group on 12 channels and photoemission from seven groups on silicon. Between channels, a change in the insulator's conduction edge over the channel's valence edge was 0.68 eV off (root mean square), where 0.5 was allowed and predicting no change gives 0.70. A change of insulator was 0.69 eV off for electrons, against 0.64, and 0.87 for holes, against 0.92. Without silica, both were about twice as far off as predicting no change. Against internal photoemission, the conduction edges of insulators other than silica lay 0.5 eV too low on silicon, on average, and 0.5 eV too high on germanium. Barriers for holes were 0.7 eV too high on average, and Al₂O₃'s and HfO₂'s on silicon 0.9 to 2.3 eV too high. Nine of the alloy channels weren't compared, SiGe among them. The channel's gap, which the barrier for electrons subtracts, is unchecked, as are the density, the permittivity and the bonds.", "properties": {}}, "caveats": ["The potential feels no long-range field, and it sets where the ions near the interface end up, and so the interface's dipole. Melting eight pairs again in r²SCAN moved their mean barriers by up to 0.7 eV, and the standard errors leave that out.", "A stack has a gap if r²SCAN gives it over 0.3 eV at its one k-point. The others are averaged in, and the mean is unsound if they are the majority.", "By our own rule, a cell is partly crystallised if its cations' strongest Bragg peak is over half a perfect crystal's. Glassy ones have 0.15 to 0.4 of it, and some lie between.", "The hybrid's gaps of these glasses can miss those of real films by about 2 eV either way. Silica's is 9.9 eV against a measured 8.9 (Afanas'ev and Stesmans, 2000)."], "against_photoemission": "This very pair wasn't compared. In the check's Al₂Hf₂O₇ on Si, the insulator's conduction edge over the channel's valence edge is 0.76 eV below one group's measured value, and the barrier for holes is 1.77 eV above one group's measured value. Nitrogen moves the valence edge, and this design may miss by another amount.", "this_stack": {"electron_barrier_ev": 1.104, "hole_barrier_ev": 3.29, "r2scan_gap_at_one_k_point_ev": 0.911}, "mean_of_all_stacks": {"electron_barrier_ev": 1.134, "hole_barrier_ev": 3.261, "percent_with_a_gap": 80.0}, "partly_crystallised": false, "strongest_bragg_peak_of_the_cations": 0.19, "mean_atom_of_the_channel_faces": {"bonds_to_insulator_anions": 2.0, "bonds_to_insulator_cations": 0.062, "bonds_along_the_face": 0.0, "share_with_under_four_bonds": 0.0}, "largest_force_left_ev_angstrom": 0.125, "quench_ps": 14.1, "structure_from_learned_potential": {"lattice_angstrom": [[10.88, 0.0, 0.0], [0.0, 10.88, 0.0], [0.0, 0.0, 30.27]], "sites_fractional": [["Si", 0.0258, 0.0078, 0.4517], ["Si", 0.2221, 0.2293, 0.4528], ["Si", 0.0261, 0.5194, 0.4609], ["Si", 0.2468, 0.7183, 0.4533], ["Si", 0.5198, 0.0248, 0.4545], ["Si", 0.7336, 0.2198, 0.4484], ["Si", 0.5228, 0.5026, 0.4435], ["Si", 0.7171, 0.7191, 0.4485], ["Si", 0.1179, 0.3754, 0.4091], ["Si", 0.3758, 0.1295, 0.409], ["Si", 0.1378, 0.8684, 0.408], ["Si", 0.3798, 0.6187, 0.4033], ["Si", 0.6367, 0.3663, 0.4015], ["Si", 0.8772, 0.1105, 0.4059], ["Si", 0.6175, 0.8739, 0.4069], ["Si", 0.8789, 0.6203, 0.4105], ["Si", 0.9961, 0.2482, 0.3617], ["Si", 0.2542, 0.0003, 0.3617], ["Si", 0.0013, 0.7494, 0.3628], ["Si", 0.2467, 0.4954, 0.361], ["Si", 0.4981, 0.2499, 0.36], ["Si", 0.7478, 0.9934, 0.3604], ["Si", 0.4968, 0.7519, 0.3594], ["Si", 0.7585, 0.5003, 0.3602], ["Si", 0.125, 0.125, 0.3145], ["Si", 0.375, 0.375, 0.3145], ["Si", 0.125, 0.625, 0.3145], ["Si", 0.375, 0.875, 0.3145], ["Si", 0.625, 0.125, 0.3145], ["Si", 0.875, 0.375, 0.3145], ["Si", 0.625, 0.625, 0.3145], ["Si", 0.875, 0.875, 0.3145], ["Si", 0.0, 0.0, 0.2696], ["Si", 0.25, 0.25, 0.2696], ["Si", 0.0, 0.5, 0.2696], ["Si", 0.25, 0.75, 0.2696], ["Si", 0.5, 0.0, 0.2696], ["Si", 0.75, 0.25, 0.2696], ["Si", 0.5, 0.5, 0.2696], ["Si", 0.75, 0.75, 0.2696], ["Si", 0.125, 0.375, 0.2246], ["Si", 0.375, 0.125, 0.2246], ["Si", 0.125, 0.875, 0.2246], ["Si", 0.375, 0.625, 0.2246], ["Si", 0.625, 0.375, 0.2246], ["Si", 0.875, 0.125, 0.2246], ["Si", 0.625, 0.875, 0.2246], ["Si", 0.875, 0.625, 0.2246], ["Si", 0.0, 0.25, 0.1797], ["Si", 0.25, 0.0, 0.1797], ["Si", 0.0, 0.75, 0.1797], ["Si", 0.25, 0.5, 0.1797], ["Si", 0.5, 0.25, 0.1797], ["Si", 0.75, 0.0, 0.1797], ["Si", 0.5, 0.75, 0.1797], ["Si", 0.75, 0.5, 0.1797], ["Si", 0.125, 0.125, 0.1348], ["Si", 0.375, 0.375, 0.1348], ["Si", 0.125, 0.625, 0.1348], ["Si", 0.375, 0.875, 0.1348], ["Si", 0.625, 0.125, 0.1348], ["Si", 0.875, 0.375, 0.1348], ["Si", 0.625, 0.625, 0.1348], ["Si", 0.875, 0.875, 0.1348], ["Si", 0.9992, 0.0053, 0.088], ["Si", 0.243, 0.256, 0.091], ["Si", 0.9902, 0.5148, 0.0898], ["Si", 0.2474, 0.752, 0.0883], ["Si", 0.4983, 0.0067, 0.0879], ["Si", 0.7502, 0.247, 0.0891], ["Si", 0.4977, 0.5092, 0.0902], ["Si", 0.7397, 0.7571, 0.0885], ["Si", 0.1297, 0.398, 0.0487], ["Si", 0.3648, 0.1341, 0.0454], ["Si", 0.1228, 0.8793, 0.0427], ["Si", 0.3856, 0.6422, 0.0422], ["Si", 0.6226, 0.3795, 0.0488], ["Si", 0.8784, 0.1319, 0.0399], ["Si", 0.6252, 0.8873, 0.0399], ["Si", 0.8554, 0.6324, 0.0419], ["Si", 0.9862, 0.2985, 0.0055], ["Si", 0.267, 0.991, 0.9987], ["Si", 0.977, 0.7673, 0.0004], ["Si", 0.2839, 0.4914, 0.0014], ["Si", 0.4836, 0.2738, 0.0051], ["Si", 0.7792, 0.9807, 0.9933], ["Si", 0.4769, 0.7954, 0.9924], ["Si", 0.7465, 0.4792, 0.9968], ["O", 0.733, 0.021, 0.9424], ["Al", 0.5641, 0.9278, 0.5995], ["O", 0.136, 0.6225, 0.4656], ["Al", 0.3032, 0.9223, 0.6335], ["N", 0.2586, 0.0867, 0.632], ["Al", 0.1674, 0.141, 0.8045], ["O", 0.2476, 0.2803, 0.5049], ["Hf", 0.2134, 0.1415, 0.5644], ["O", 0.7354, 0.2464, 0.8988], ["O", 0.6616, 0.8602, 0.8715], ["O", 0.7818, 0.2328, 0.7555], ["Al", 0.4239, 0.209, 0.7603], ["Hf", 0.2111, 0.64, 0.5922], ["O", 0.6292, 0.1229, 0.4686], ["Al", 0.543, 0.6683, 0.6238], ["Hf", 0.5518, 0.7162, 0.8843], ["Al", 0.4559, 0.9747, 0.7217], ["O", 0.6428, 0.5457, 0.6396], ["N", 0.4964, 0.0709, 0.8884], ["Hf", 0.733, 0.8807, 0.6883], ["O", 0.8536, 0.4879, 0.8997], ["O", 0.8083, 0.0154, 0.6481], ["Hf", 0.3931, 0.2111, 0.8594], ["O", 0.5534, 0.0825, 0.6074], ["Hf", 0.8688, 0.2061, 0.8487], ["Hf", 0.3509, 0.6759, 0.7021], ["O", 0.8825, 0.8737, 0.9774], ["Hf", 0.5879, 0.4245, 0.6893], ["Al", 0.158, 0.6231, 0.7717], ["O", 0.0591, 0.9911, 0.6768], ["O", 0.4293, 0.5592, 0.8827], ["O", 0.8014, 0.1616, 0.5767], ["Al", 0.7067, 0.5183, 0.5842], ["O", 0.0708, 0.7132, 0.5545], ["N", 0.6087, 0.3856, 0.5669], ["O", 0.379, 0.6455, 0.6336], ["O", 0.7379, 0.7223, 0.724], ["O", 0.8532, 0.4335, 0.5861], ["O", 0.917, 0.7802, 0.8693], ["N", 0.2584, 0.3292, 0.8878], ["Al", 0.3984, 0.8082, 0.8007], ["N", 0.9904, 0.2662, 0.7033], ["Hf", 0.8348, 0.1596, 0.6977], ["N", 0.503, 0.5869, 0.7183], ["O", 0.3715, 0.8693, 0.6856], ["O", 0.7757, 0.36, 0.8236], ["O", 0.3029, 0.7592, 0.5021], ["Hf", 0.8348, 0.9382, 0.8857], ["Al", 0.0568, 0.8724, 0.5411], ["Al", 0.3499, 0.2416, 0.6384], ["O", 0.5372, 0.19, 0.8074], ["O", 0.2023, 0.958, 0.5439], ["Hf", 0.9204, 0.367, 0.7599], ["O", 0.5276, 0.3113, 0.7383], ["Al", 0.9825, 0.4199, 0.9259], ["O", 0.4983, 0.6757, 0.8093], ["Hf", 0.3127, 0.9389, 0.9029], ["O", 0.4147, 0.835, 0.8595], ["Al", 0.1516, 0.3886, 0.5359], ["O", 0.1788, 0.8118, 0.6292], ["O", 0.8213, 0.648, 0.5721], ["N", 0.1365, 0.0457, 0.7577], ["Hf", 0.1367, 0.4037, 0.84], ["O", 0.7595, 0.7796, 0.4946], ["O", 0.9321, 0.7884, 0.6815], ["O", 0.2066, 0.0533, 0.9528], ["O", 0.035, 0.7401, 0.759], ["Hf", 0.6396, 0.2396, 0.6072], ["O", 0.1223, 0.1193, 0.4675], ["O", 0.3573, 0.2531, 0.5783], ["O", 0.4074, 0.8821, 0.5862], ["O", 0.6644, 0.4834, 0.9517], ["Al", 0.1536, 0.6546, 0.9243], ["O", 0.9551, 0.5159, 0.7181], ["N", 0.7744, 0.0475, 0.8365], ["O", 0.6199, 0.6094, 0.4629], ["Al", 0.4219, 0.5332, 0.8241], ["O", 0.0036, 0.3143, 0.8812], ["Hf", 0.8992, 0.3005, 0.5449], ["N", 0.2324, 0.3143, 0.674], ["O", 0.5665, 0.1953, 0.9722], ["O", 0.608, 0.9972, 0.7045], ["Al", 0.9642, 0.5677, 0.5685], ["O", 0.5555, 0.4473, 0.8114], ["Al", 0.3693, 0.432, 0.9173], ["Hf", 0.641, 0.6092, 0.7681], ["Al", 0.7188, 0.7524, 0.5477], ["Al", 0.0256, 0.866, 0.6412], ["O", 0.3013, 0.2444, 0.797], ["Al", 0.8252, 0.006, 0.59], ["Hf", 0.8927, 0.6118, 0.8501], ["O", 0.4544, 0.9786, 0.5007], ["O", 0.0763, 0.5392, 0.8913], ["Hf", 0.0968, 0.4388, 0.6761], ["N", 0.3734, 0.9, 0.9727], ["O", 0.9683, 0.9227, 0.5891], ["O", 0.6918, 0.607, 0.8633], ["O", 0.8778, 0.4007, 0.9849], ["N", 0.2362, 0.0821, 0.861], ["N", 0.4504, 0.414, 0.4788], ["N", 0.071, 0.299, 0.9597], ["Al", 0.3492, 0.8907, 0.529], ["O", 0.2617, 0.5446, 0.95], ["O", 0.0416, 0.6794, 0.9645], ["Hf", 0.6728, 0.425, 0.8872], ["O", 0.1985, 0.569, 0.715], ["O", 0.5916, 0.6627, 0.5678], ["O", 0.8231, 0.6275, 0.7884], ["O", 0.707, 0.9046, 0.5706], ["O", 0.9659, 0.0799, 0.8927], ["O", 0.5395, 0.733, 0.9486], ["O", 0.5009, 0.338, 0.8968], ["Hf", 0.5871, 0.0036, 0.8318], ["Hf", 0.1236, 0.1787, 0.9108], ["N", 0.0733, 0.2565, 0.5663], ["N", 0.0094, 0.4677, 0.5162], ["Hf", 0.4357, 0.395, 0.5405], ["O", 0.8141, 0.2777, 0.4884], ["O", 0.3667, 0.1138, 0.7184], ["O", 0.0329, 0.5313, 0.8044], ["O", 0.8505, 0.9866, 0.7331], ["O", 0.7235, 0.2823, 0.6657], ["O", 0.2857, 0.7383, 0.7665], ["O", 0.9816, 0.942, 0.4977], ["O", 0.3877, 0.3831, 0.9798], ["O", 0.601, 0.814, 0.6417], ["O", 0.7118, 0.4508, 0.7426], ["Hf", 0.1685, 0.1432, 0.6956], ["Al", 0.8999, 0.6669, 0.7325], ["Hf", 0.0193, 0.9195, 0.7373], ["N", 0.0375, 0.2659, 0.8032], ["Al", 0.6227, 0.1404, 0.9229], ["O", 0.4932, 0.3113, 0.6483], ["O", 0.2666, 0.5223, 0.8081], ["N", 0.0808, 0.5379, 0.6177], ["Al", 0.6459, 0.3237, 0.7821], ["N", 0.4801, 0.9368, 0.7798], ["O", 0.2715, 0.4936, 0.555], ["O", 0.207, 0.793, 0.9045]]}, "structure_after_r2scan": {"lattice_angstrom": [[10.88, 0.0, 0.0], [0.0, 10.88, 0.0], [0.0, 0.0, 30.27]], "sites_fractional": [["Si", 0.0284, 0.0023, 0.4502], ["Si", 0.2235, 0.2249, 0.4515], ["Si", 0.0281, 0.5156, 0.4596], ["Si", 0.2466, 0.7164, 0.4509], ["Si", 0.5196, 0.0231, 0.453], ["Si", 0.7359, 0.2168, 0.4469], ["Si", 0.5235, 0.5009, 0.442], ["Si", 0.7176, 0.7175, 0.4472], ["Si", 0.1197, 0.3723, 0.4085], ["Si", 0.3771, 0.1284, 0.4079], ["Si", 0.1391, 0.8659, 0.4063], ["Si", 0.3804, 0.6162, 0.4023], ["Si", 0.6383, 0.3647, 0.4013], ["Si", 0.8789, 0.1072, 0.4055], ["Si", 0.6179, 0.8723, 0.4064], ["Si", 0.8798, 0.6183, 0.4102], ["Si", 0.9963, 0.2469, 0.3612], ["Si", 0.2544, 0.0002, 0.3608], ["Si", 0.0009, 0.7477, 0.3621], ["Si", 0.2463, 0.4949, 0.3602], ["Si", 0.4994, 0.2498, 0.3594], ["Si", 0.7472, 0.993, 0.3598], ["Si", 0.4964, 0.7509, 0.3589], ["Si", 0.7581, 0.4995, 0.3597], ["Si", 0.125, 0.125, 0.3145], ["Si", 0.375, 0.375, 0.3145], ["Si", 0.125, 0.625, 0.3145], ["Si", 0.375, 0.875, 0.3145], ["Si", 0.625, 0.125, 0.3145], ["Si", 0.875, 0.375, 0.3145], ["Si", 0.625, 0.625, 0.3145], ["Si", 0.875, 0.875, 0.3145], ["Si", 0.0, 0.0, 0.2696], ["Si", 0.25, 0.25, 0.2696], ["Si", 0.0, 0.5, 0.2696], ["Si", 0.25, 0.75, 0.2696], ["Si", 0.5, 0.0, 0.2696], ["Si", 0.75, 0.25, 0.2696], ["Si", 0.5, 0.5, 0.2696], ["Si", 0.75, 0.75, 0.2696], ["Si", 0.125, 0.375, 0.2246], ["Si", 0.375, 0.125, 0.2246], ["Si", 0.125, 0.875, 0.2246], ["Si", 0.375, 0.625, 0.2246], ["Si", 0.625, 0.375, 0.2246], ["Si", 0.875, 0.125, 0.2246], ["Si", 0.625, 0.875, 0.2246], ["Si", 0.875, 0.625, 0.2246], ["Si", 0.0, 0.25, 0.1797], ["Si", 0.25, 0.0, 0.1797], ["Si", 0.0, 0.75, 0.1797], ["Si", 0.25, 0.5, 0.1797], ["Si", 0.5, 0.25, 0.1797], ["Si", 0.75, 0.0, 0.1797], ["Si", 0.5, 0.75, 0.1797], ["Si", 0.75, 0.5, 0.1797], ["Si", 0.125, 0.125, 0.1348], ["Si", 0.375, 0.375, 0.1348], ["Si", 0.125, 0.625, 0.1348], ["Si", 0.375, 0.875, 0.1348], ["Si", 0.625, 0.125, 0.1348], ["Si", 0.875, 0.375, 0.1348], ["Si", 0.625, 0.625, 0.1348], ["Si", 0.875, 0.875, 0.1348], ["Si", 0.9995, 0.0034, 0.0879], ["Si", 0.2444, 0.2542, 0.091], ["Si", 0.9915, 0.5129, 0.0895], ["Si", 0.2478, 0.7501, 0.0882], ["Si", 0.4989, 0.0048, 0.0879], ["Si", 0.7505, 0.2459, 0.0891], ["Si", 0.4992, 0.5069, 0.0898], ["Si", 0.741, 0.7547, 0.0883], ["Si", 0.1286, 0.3932, 0.0484], ["Si", 0.3632, 0.1289, 0.0451], ["Si", 0.1213, 0.8754, 0.0425], ["Si", 0.3839, 0.6367, 0.0414], ["Si", 0.6232, 0.3764, 0.0478], ["Si", 0.8763, 0.1277, 0.0394], ["Si", 0.6238, 0.8824, 0.0393], ["Si", 0.8544, 0.6275, 0.0411], ["Si", 0.9879, 0.2913, 0.0052], ["Si", 0.2668, 0.9832, 0.9984], ["Si", 0.9762, 0.7626, 0.9999], ["Si", 0.2836, 0.4839, 0.0007], ["Si", 0.4847, 0.2663, 0.0054], ["Si", 0.7785, 0.9744, 0.9928], ["Si", 0.4766, 0.7872, 0.9921], ["Si", 0.7479, 0.4727, 0.9949], ["O", 0.7311, 0.0134, 0.9417], ["Al", 0.5658, 0.9195, 0.5995], ["O", 0.1355, 0.6214, 0.4638], ["Al", 0.3051, 0.9122, 0.6329], ["N", 0.2616, 0.0775, 0.6314], ["Al", 0.1678, 0.1297, 0.8042], ["O", 0.2517, 0.2741, 0.5036], ["Hf", 0.2152, 0.1341, 0.564], ["O", 0.7319, 0.2361, 0.8966], ["O", 0.6639, 0.8471, 0.8707], ["O", 0.781, 0.2226, 0.754], ["Al", 0.4274, 0.1978, 0.7598], ["Hf", 0.2119, 0.6307, 0.5926], ["O", 0.6287, 0.1222, 0.4665], ["Al", 0.5444, 0.6592, 0.6238], ["Hf", 0.5524, 0.7049, 0.8841], ["Al", 0.4582, 0.963, 0.7213], ["O", 0.6447, 0.5365, 0.6389], ["N", 0.4982, 0.058, 0.8868], ["Hf", 0.7346, 0.8714, 0.6885], ["O", 0.8513, 0.4722, 0.897], ["O", 0.8092, 0.0057, 0.6473], ["Hf", 0.393, 0.1969, 0.8583], ["O", 0.5552, 0.0746, 0.6062], ["Hf", 0.8671, 0.1936, 0.8488], ["Hf", 0.3531, 0.6652, 0.7023], ["O", 0.8821, 0.8683, 0.9752], ["Hf", 0.5914, 0.4155, 0.6889], ["Al", 0.1599, 0.611, 0.7712], ["O", 0.062, 0.9809, 0.6764], ["O", 0.435, 0.5437, 0.8832], ["O", 0.8043, 0.1535, 0.5759], ["Al", 0.7075, 0.5107, 0.5834], ["O", 0.0743, 0.7051, 0.5541], ["N", 0.6117, 0.3761, 0.5656], ["O", 0.3803, 0.6361, 0.6335], ["O", 0.7401, 0.7125, 0.724], ["O", 0.8548, 0.427, 0.5854], ["O", 0.9157, 0.7686, 0.8694], ["N", 0.2583, 0.3169, 0.8868], ["Al", 0.3998, 0.794, 0.8009], ["N", 0.9916, 0.2564, 0.7028], ["Hf", 0.8363, 0.1506, 0.6971], ["N", 0.5073, 0.5789, 0.7178], ["O", 0.3738, 0.8588, 0.6849], ["O", 0.7786, 0.3474, 0.8213], ["O", 0.305, 0.7585, 0.4989], ["Hf", 0.8353, 0.926, 0.8872], ["Al", 0.0594, 0.8644, 0.5404], ["Al", 0.3524, 0.2319, 0.6379], ["O", 0.5407, 0.1756, 0.8056], ["O", 0.2041, 0.9507, 0.5439], ["Hf", 0.9207, 0.3572, 0.7605], ["O", 0.528, 0.3025, 0.7375], ["Al", 0.9776, 0.4057, 0.9256], ["O", 0.4974, 0.6611, 0.8092], ["Hf", 0.3113, 0.9262, 0.903], ["O", 0.4157, 0.8223, 0.8594], ["Al", 0.1543, 0.3816, 0.5346], ["O", 0.1801, 0.8033, 0.6287], ["O", 0.8234, 0.6402, 0.5703], ["N", 0.1356, 0.0368, 0.7566], ["Hf", 0.1356, 0.3937, 0.8404], ["O", 0.7584, 0.7757, 0.4939], ["O", 0.9337, 0.7793, 0.6805], ["O", 0.2065, 0.0425, 0.9518], ["O", 0.0379, 0.7289, 0.7575], ["Hf", 0.641, 0.2318, 0.6067], ["O", 0.1245, 0.1141, 0.4655], ["O", 0.3578, 0.2456, 0.5779], ["O", 0.41, 0.8733, 0.5851], ["O", 0.6653, 0.4771, 0.9496], ["Al", 0.1507, 0.6436, 0.9239], ["O", 0.9549, 0.5049, 0.7176], ["N", 0.7763, 0.0337, 0.8365], ["O", 0.6194, 0.6085, 0.4607], ["Al", 0.4233, 0.5189, 0.8247], ["O", 0.0026, 0.3022, 0.8804], ["Hf", 0.8996, 0.2942, 0.5442], ["N", 0.2327, 0.3043, 0.6726], ["O", 0.5633, 0.189, 0.9708], ["O", 0.6092, 0.9886, 0.7034], ["Al", 0.9659, 0.5594, 0.5679], ["O", 0.5571, 0.4327, 0.812], ["Al", 0.3696, 0.4178, 0.9173], ["Hf", 0.6441, 0.5988, 0.7692], ["Al", 0.7198, 0.7447, 0.5469], ["Al", 0.027, 0.8569, 0.6404], ["O", 0.3041, 0.2298, 0.7959], ["Al", 0.8262, 0.9976, 0.5896], ["Hf", 0.8933, 0.6007, 0.8501], ["O", 0.4534, 0.9782, 0.4993], ["O", 0.072, 0.5288, 0.8909], ["Hf", 0.0962, 0.428, 0.6756], ["N", 0.3719, 0.8908, 0.9722], ["O", 0.9697, 0.9145, 0.5882], ["O", 0.6926, 0.5965, 0.8603], ["O", 0.8796, 0.3938, 0.9816], ["N", 0.2363, 0.0696, 0.8602], ["N", 0.4499, 0.4168, 0.4788], ["N", 0.0697, 0.2871, 0.9586], ["Al", 0.3516, 0.8863, 0.528], ["O", 0.2593, 0.5335, 0.9488], ["O", 0.0405, 0.676, 0.9634], ["Hf", 0.6693, 0.4152, 0.8856], ["O", 0.2008, 0.556, 0.7144], ["O", 0.5935, 0.6534, 0.5675], ["O", 0.8268, 0.6177, 0.7877], ["O", 0.7079, 0.8964, 0.5702], ["O", 0.9657, 0.0677, 0.8916], ["O", 0.5384, 0.7256, 0.9476], ["O", 0.4997, 0.3229, 0.8959], ["Hf", 0.59, 0.9888, 0.8312], ["Hf", 0.1227, 0.1672, 0.9108], ["N", 0.0753, 0.2484, 0.5644], ["N", 0.012, 0.4617, 0.5149], ["Hf", 0.4368, 0.3889, 0.5396], ["O", 0.8147, 0.2742, 0.4876], ["O", 0.3694, 0.102, 0.7183], ["O", 0.0346, 0.5202, 0.8032], ["O", 0.8521, 0.9775, 0.732], ["O", 0.7277, 0.2748, 0.6644], ["O", 0.2867, 0.7265, 0.7662], ["O", 0.9871, 0.9344, 0.4962], ["O", 0.3882, 0.3751, 0.9792], ["O", 0.6035, 0.805, 0.6412], ["O", 0.7124, 0.4415, 0.7425], ["Hf", 0.1704, 0.1335, 0.6951], ["Al", 0.9015, 0.656, 0.7323], ["Hf", 0.0202, 0.9093, 0.7366], ["N", 0.0405, 0.2565, 0.8021], ["Al", 0.6205, 0.1318, 0.9222], ["O", 0.4949, 0.3031, 0.648], ["O", 0.268, 0.5106, 0.8083], ["N", 0.0813, 0.5282, 0.6172], ["Al", 0.6469, 0.3119, 0.7812], ["N", 0.4844, 0.9199, 0.7788], ["O", 0.2729, 0.4872, 0.5545], ["O", 0.208, 0.7789, 0.9023]]}, "definitions": "The barrier for holes is the channel's valence edge less the insulator's, and that for electrons is the insulator's conduction edge less the channel's. By our own rule, the glass's valence edge passes over one filled level for every 20 anions, which in oxides usually puts it 0.2 to 0.7 eV under the highest, and with nitrogen can put it further. Its conduction edge passes over up to as many empty levels that are spread over fewer than ten atoms.", "run_times": ["r²SCAN and HSE06 on the channel's crystal in our DFT code (8 atoms): 26 s on 16 vCPUs (Intel Xeon).", "melt, quench and vibrations of the glass with PET-MAD, 6 runs (114 atoms): 3,104 to 4,281 s each on 4 vCPUs (AMD EPYC).", "r²SCAN relaxation of the glass in our DFT code, 6 runs (114 atoms): 205 to 747 s each on 16 vCPUs (Intel Xeon).", "levels of the glass in our DFT code, once with HSE06 and twice with dielectric-dependent PBE0, 6 runs (114 atoms): 409 to 640 s each on 16 vCPUs (AMD EPYC).", "melt and quench of the insulator on the channel with PET-MAD, 10 runs (227 atoms): 596 to 2,962 s each on 16 vCPUs (AMD EPYC, Intel Xeon).", "r²SCAN relaxation of the stack in our DFT code, 10 runs (227 atoms): 126 to 429 s each on 16 vCPUs (AMD EPYC, Intel Xeon)."]}